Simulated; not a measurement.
{"formula": "Mg2Zn", "space_group": "Pnma", "property": "relaxed structure and formation energy", "method": {"name": "r²SCAN", "program": "dft", "known_error": "On alloys and other crystals with few anions or none in our tests, it missed measured formation enthalpies by 0.05 eV per atom and volumes by 1.5% on average. Its competing phases and elements may have used any of our builds. Put on one zero, their energies agreed within 0.13 meV per atom in nine of ten, but about one magnetic run in fifty ended in another state."}, "notes": ["A learned potential took the relaxation's first steps, and DFT finished it. No distortion of lower symmetry was looked for, except any that an order of spins or orbitals brings, so the crystal may be unstable against one.", "The hull is built from a list of measured and predicted phases of these elements, in the same method. Most of those were relaxed by a learned potential and then loosely by DFT, which in a few left the potential's cell as it was.", "The states at the Fermi level are averaged over about 0.1 eV.", "A label such as Mg1 counts that element's sites, in the structure's order.", "The formation energy is relative to hcp Mg and hcp Zn."], "values": {"formation_energy_eV_per_atom": -0.058, "energy_above_hull_meV_per_atom": 25, "cohesive_energy_eV_per_atom": 1.69, "band_gap_eV": 0.0, "states_at_fermi_level_per_eV_per_atom": 0.36, "unenhanced_sommerfeld_coefficient_mJ_per_K2_per_mol_of_atoms": 0.85, "density_g_per_cm3": 3.3, "volume_Å3_per_atom": 19.09, "magnetic_order": "none", "dimensions_of_bonding": 3, "is_polar": false, "nearest_neighbours_Å": {"Mg–Zn": 2.77}, "neighbours": {"Mg1": "5 Zn (2 at 2.83, 1 at 2.97 and 2 at 3.06 Å) and 8 Mg at 3.04 to 3.30 Å", "Mg2": "5 Zn (4 at 2.77 to 2.82 and 1 at 3.19 Å) and 8 Mg at 3.08 to 3.30 Å", "Zn": "10 Mg at 2.77 to 3.19 Å"}, "shortest_distances_of_other_pairs_Å": {"Zn–Zn": 3.71}, "lowest_mixture_of_other_formulas": [{"formula": "MgZn2", "space_group": "P6_3/mmc", "share_of_atoms": 0.5, "formation_energy_eV_per_atom": -0.165, "structure_is_from": "the Materials Project"}, {"formula": "Mg", "share_of_atoms": 0.5}], "energy_above_that_mixture_meV_per_atom": 25}, "structure": {"cell": {"a": 5.917, "b": 4.526, "c": 8.555}, "sites": [["Mg", "4c", 0.0456, 0.25, 0.209], ["Mg", "4c", 0.1777, 0.25, 0.5575], ["Zn", "4c", 0.2097, 0.25, 0.8805]], "relaxed_in": "r²SCAN", "before_relaxation": {"source": "a calculated one from the Alexandria database", "space_group": "Pnma", "cell": {"a": 6.072, "b": 4.622, "c": 8.41}, "sites": [["Mg", "4c", 0.0338, 0.25, 0.2136], ["Mg", "4c", 0.1804, 0.25, 0.5643], ["Zn", "4c", 0.2125, 0.25, 0.8923]]}}, "notes_on_the_results": {"notes": ["Another structure of this formula, one from Alexandria in space group Ibam, lies 19 meV per atom below the crystal. That structure has a formation energy of −0.077 eV per atom and 19.4 Å³ per atom, and is listed with 6 atoms in its primitive cell. On its own mesh of k-points, that structure's gap is zero in r²SCAN.", "The relaxed crystal is itself among the listed phases, one built by analogy with a form of Mg₂Hg.", "No lower state came from starting with parallel spins."]}, "run_times": {"relaxation_and_ground_state": ["The learned potential PET-MAD, first guess at the structure, which DFT may not use (12 atoms): 16 s on 4 vCPUs (AMD EPYC).", "r²SCAN single point, 5 runs (12 atoms): from 14 s (140 k-points, light settings) to 28 s (378 k-points) on 4 vCPUs (Intel Xeon), summing to 1.8 min.", "r²SCAN relaxation, 2 runs (12 atoms): 16 s (180 k-points, 4 steps) and 25 s (378 k-points, 5 steps) on 16 vCPUs (Intel Xeon).", "r²SCAN single point with band energies (12 atoms, 210 k-points, bands at 198 k-points): 5 s on 16 vCPUs (AMD EPYC).", "Together these used 21 vCPU-minutes."]}}